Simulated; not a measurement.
{"material": "amorphous SiO₂/largely crystalline HfO₂ with an oxide layer of 75% Sc and 25% Ge", "family": "dipole layers between amorphous silica and largely crystalline hafnia", "design": {"dopant": "Ge", "codopant": "Sc", "share": 75}, "added_cations_1e14_per_cm2": {"Ge": 1.81, "Sc": 5.44}, "method": "Learned potentials made this structure. NEP89 quenched the two films, and PET-MAD relaxed them, and then, with every mass set to 25 u, melted the middle of the stack at 5000 K, held it at 3200 K for 4.5 ps, cooled it to 1400 K in 9 ps and then to 100 K, and relaxed it. r²SCAN at 500 eV (PAW, Γ point, dipole correction) then relaxed it for up to 12 steps, towards 0.12 eV/Å. Atoms tagged 0 stayed where the potentials put them, and those tagged 2 moved as one body. The undoped stacks' and crystalline oxides' values were calculated beforehand in the DFT code, with the same PAW files. A threshold shift is the vacuum step of a blank, which is the same stack with a layer of HfO₂, less this stack's.", "check_against_measurements": "This method missed its check: for six elements, differences between mean shifts were 0.32 V off, where 0.25 was allowed and predicting no change gives 0.44. That supports a large change's direction, and not its size. The other quantities are unchecked. No measured shift was compared for Ge. Measured with Sc alone, in other stacks: −0.05 V for a whole film of its oxide, with fixed charge taken out (Adachi et al., ECS Transactions 11(4), 157, 2007).", "limits": "There is no silicon channel, gate metal or fixed charge, and the layer was put at the interface by hand. The potentials have no explicit long-range electrostatics. PET-MAD's energies favour large dipoles more than r²SCAN's do, so it probably exaggerates differences between layers. The slab's free faces can set its gap. The melt's height is fixed by an assumed volume for each oxide, which the added thickness mostly repeats.", "note": "This is one small glass. Its step scatters from glass to glass by 0.6 to 1.2 V, depending on the layer, so only the mean of many is a prediction. A state's shares are as the DFT code divides it among the atoms, and another division would give other shares.", "zero_of_the_shifts": "The blank only adds HfO₂ to HfO₂, which should shift nothing, yet its vacuum step lies 0.26 ± 0.05 V from that of the stack with no layer, for an unknown cause. So the zero of these shifts is unsure by about that much, and those from the blank were mostly more negative than the measured ones. This layer's mean shift is negative from the blank and positive from the stack with no layer, so the calculation doesn't show which way it moves a threshold.", "threshold_shift_of_all_cells_V": {"mean": -0.05, "standard_error": 0.074, "cells": 128, "mean_from_the_stack_with_no_layer": 0.215}, "r2SCAN": {"vacuum_step_hafnia_less_silica_eV": 0.14, "slab_gap_eV": 3.516, "highest_filled_state_shares": {"O": 0.95, "Si": 0.0, "Hf": 0.04, "Sc": 0.0, "Ge": 0.0}, "lowest_empty_state_shares": {"O": 0.58, "Si": 0.26, "Hf": 0.01, "Sc": 0.14, "Ge": 0.0}, "threshold_shift_V": -1.633, "largest_force_left_eV_per_angstrom": 0.075, "dopants": {"Ge": {"effective_coordination_number": 3.97, "oxygen_bond_angstrom": 1.751, "share_of_its_oxygens_on_Si": 0.12, "share_of_its_oxygens_on_Hf": 0.62}, "Sc": {"effective_coordination_number": 4.54, "oxygen_bond_angstrom": 2.062, "share_of_its_oxygens_on_Si": 0.29, "share_of_its_oxygens_on_Hf": 0.62}}, "Si_O_Si_bridges": 44, "oxygens_on_one_Si": 8, "O_O_bonds": 0}, "HSE06_on_that_structure": {"vacuum_step_hafnia_less_silica_eV": 0.122, "slab_gap_eV": 4.51}, "structure_from_the_learned_potentials": {"cell_angstrom": [10.5, 10.5, 29.0], "elements": "O Si Si O O Si Si O O Si O O Si O O O O O Si O O O O O O O O O Si O O Si O O O Si Si O O O Si O O O Si O O Si O O Si Si Si O Si O O O O Si O O Si Si Si O Si Si O O O O Hf Hf O Hf Hf O O O Hf Hf O O O O O O O O O O Hf O O O Hf Hf Hf O O O O O O Hf O Hf O O O O O O O O O Hf Hf Hf O O O Hf O O O Hf O O Hf Hf Hf O O Hf O O Hf O O Hf O Hf Sc Sc O Sc O Ge Sc O O O O O O O Sc O O O Ge Sc O", "tags": "100010111110100100110000101010101110111100001000010111000110101000100110121112112212122212122221121221112221121211222221211111121211212222111122111111111111111111111", "positions_angstrom": [[0.049, 0.266, 9.947], [2.773, 7.508, 6.23], [5.548, 6.995, 7.035], [3.584, 1.217, 7.976], [2.539, 1.204, 10.27], [3.217, 6.475, 8.741], [10.486, 4.448, 10.555], [4.303, 4.132, 18.035], [4.709, 10.339, 9.976], [4.914, 9.502, 11.374], [8.378, 2.483, 9.394], [2.497, 7.604, 7.83], [0.596, 3.065, 15.427], [8.548, 8.969, 6.073], [0.393, 4.509, 6.809], [9.169, 4.073, 11.48], [6.854, 7.806, 7.547], [10.115, 5.268, 9.172], [3.962, 1.218, 9.536], [4.828, 7.897, 11.197], [9.142, 8.653, 8.643], [6.147, 5.694, 6.273], [2.276, 0.732, 5.843], [8.913, 0.657, 7.61], [9.54, 3.463, 15.213], [10.33, 0.14, 5.465], [1.174, 0.509, 12.264], [8.212, 4.478, 7.516], [1.035, 1.276, 10.752], [4.796, 1.503, 5.693], [0.684, 2.928, 10.588], [2.027, 4.667, 6.763], [2.704, 6.735, 10.243], [8.9, 0.082, 12.428], [4.743, 2.556, 10.05], [0.05, 9.358, 9.063], [5.401, 4.019, 9.761], [3.677, 9.968, 12.331], [6.288, 10.018, 12.072], [3.732, 5.945, 12.888], [6.69, 4.342, 6.974], [7.545, 0.778, 5.349], [4.416, 7.71, 6.078], [2.776, 3.269, 6.353], [7.586, 0.387, 11.594], [5.593, 3.934, 8.116], [2.401, 5.958, 5.795], [9.656, 5.201, 7.625], [9.346, 6.672, 7.014], [7.369, 2.023, 11.797], [8.824, 0.057, 6.078], [4.867, 6.35, 11.82], [1.379, 7.202, 11.003], [0.601, 8.145, 9.971], [1.202, 10.078, 6.17], [2.55, 5.073, 8.251], [4.798, 6.534, 8.395], [0.632, 5.723, 11.465], [4.67, 5.221, 10.578], [6.364, 1.635, 6.106], [6.851, 4.23, 10.429], [6.475, 1.238, 7.688], [7.945, 3.156, 10.822], [3.366, 1.736, 6.46], [7.773, 1.135, 8.672], [0.888, 9.844, 7.761], [2.161, 9.704, 12.747], [8.456, 7.984, 7.338], [6.737, 3.186, 5.861], [6.325, 6.394, 12.552], [7.574, 0.157, 9.949], [1.851, 8.677, 5.577], [4.3, 2.926, 19.571], [4.5, 2.132, 23.225], [10.081, 7.824, 16.69], [8.209, 2.591, 19.624], [7.701, 5.514, 18.933], [2.749, 0.984, 23.649], [1.667, 8.207, 12.239], [9.176, 7.113, 19.135], [2.747, 10.049, 22.122], [6.252, 10.048, 22.12], [0.92, 1.489, 15.414], [4.5, 3.385, 21.643], [4.869, 9.461, 17.366], [6.252, 8.675, 23.59], [9.75, 8.674, 23.601], [8.011, 8.637, 21.638], [8.241, 3.686, 17.979], [2.747, 6.236, 23.65], [9.938, 8.81, 14.376], [4.5, 0.66, 21.834], [9.747, 4.794, 22.126], [7.999, 5.913, 21.83], [6.251, 0.983, 23.648], [4.15, 7.237, 18.551], [8.013, 8.89, 19.534], [4.499, 7.382, 23.222], [0.876, 3.81, 19.418], [0.991, 8.636, 21.638], [8.002, 3.387, 21.641], [4.261, 1.438, 18.044], [6.718, 7.612, 15.326], [8.135, 1.064, 18.222], [0.999, 0.664, 21.833], [2.746, 4.796, 22.128], [4.498, 5.91, 21.835], [6.117, 0.574, 18.087], [6.421, 4.57, 20.034], [6.251, 3.424, 23.596], [2.781, 10.149, 19.984], [8.002, 0.663, 21.83], [3.634, 2.959, 15.537], [3.771, 5.628, 16.037], [0.998, 3.385, 21.646], [2.745, 8.676, 23.59], [6.249, 6.235, 23.649], [8.002, 2.13, 23.224], [6.249, 4.797, 22.125], [5.933, 7.603, 17.398], [4.5, 8.635, 21.638], [2.731, 4.606, 19.932], [1.154, 8.561, 18.996], [0.959, 0.329, 19.423], [1.012, 5.752, 18.311], [8.685, 0.358, 15.434], [9.535, 4.521, 19.999], [8.001, 7.382, 23.221], [9.69, 9.977, 19.998], [9.745, 3.422, 23.6], [3.067, 5.772, 17.867], [2.616, 1.896, 16.924], [0.996, 7.383, 23.222], [2.305, 7.737, 16.833], [9.746, 6.231, 23.65], [9.75, 10.044, 22.124], [9.749, 0.979, 23.651], [0.997, 5.911, 21.834], [3.095, 9.048, 18.262], [6.404, 9.998, 19.892], [6.545, 5.671, 17.278], [1.092, 7.99, 15.245], [2.749, 3.425, 23.601], [0.998, 2.13, 23.228], [3.005, 4.904, 14.386], [8.3, 2.127, 16.467], [10.254, 2.054, 19.482], [10.159, 5.08, 13.7], [8.613, 6.09, 14.076], [6.877, 6.168, 14.216], [10.11, 0.239, 14.02], [1.918, 9.63, 14.326], [2.235, 2.234, 19.102], [6.162, 2.07, 19.562], [6.127, 4.684, 14.666], [6.375, 2.045, 16.502], [1.818, 0.081, 17.538], [1.173, 6.224, 14.444], [8.435, 8.85, 15.692], [1.221, 3.469, 16.95], [7.447, 9.077, 17.503], [1.279, 3.766, 14.117], [0.187, 7.327, 18.298], [5.366, 3.867, 16.263], [6.72, 7.317, 19.232]]}, "structure_after_r2SCAN": {"cell_angstrom": [10.5, 10.5, 29.0], "elements": "O Si Si O O Si Si O O Si O O Si O O O O O Si O O O O O O O O O Si O O Si O O O Si Si O O O Si O O O Si O O Si O O Si Si Si O Si O O O O Si O O Si Si Si O Si Si O O O O Hf Hf O Hf Hf O O O Hf Hf O O O O O O O O O O Hf O O O Hf Hf Hf O O O O O O Hf O Hf O O O O O O O O O Hf Hf Hf O O O Hf O O O Hf O O Hf Hf Hf O O Hf O O Hf O O Hf O Hf Sc Sc O Sc O Ge Sc O O O O O O O Sc O O O Ge Sc O", "tags": "100010111110100100110000101010101110111100001000010111000110101000100110121112112212122212122221121221112221121211222221211111121211212222111122111111111111111111111", "positions_angstrom": [[0.012, 0.283, 9.898], [2.773, 7.508, 6.23], [5.548, 6.995, 7.035], [3.584, 1.217, 7.976], [2.479, 1.268, 10.25], [3.217, 6.475, 8.741], [10.444, 4.444, 10.556], [3.884, 3.912, 17.746], [4.582, 10.294, 9.987], [4.798, 9.469, 11.391], [8.356, 2.478, 9.407], [2.497, 7.604, 7.83], [0.213, 2.964, 15.192], [8.548, 8.969, 6.073], [0.393, 4.509, 6.809], [9.095, 4.09, 11.463], [6.854, 7.806, 7.547], [10.115, 5.268, 9.172], [3.91, 1.2, 9.545], [4.7, 7.875, 11.183], [9.142, 8.653, 8.643], [6.147, 5.694, 6.273], [2.276, 0.732, 5.843], [8.913, 0.657, 7.61], [9.162, 3.34, 14.959], [10.33, 0.14, 5.465], [1.104, 0.482, 12.215], [8.212, 4.478, 7.516], [0.978, 1.278, 10.741], [4.796, 1.503, 5.693], [0.601, 2.922, 10.594], [2.027, 4.667, 6.763], [2.656, 6.735, 10.223], [8.838, 0.056, 12.23], [4.743, 2.505, 10.039], [0.05, 9.358, 9.063], [5.347, 3.985, 9.744], [3.583, 9.935, 12.378], [6.188, 10.002, 12.044], [3.512, 5.885, 12.758], [6.69, 4.342, 6.974], [7.545, 0.778, 5.349], [4.416, 7.71, 6.078], [2.776, 3.269, 6.353], [7.467, 0.369, 11.529], [5.593, 3.934, 8.116], [2.401, 5.958, 5.795], [9.656, 5.201, 7.625], [9.346, 6.672, 7.014], [7.27, 2.007, 11.765], [8.824, 0.057, 6.078], [4.678, 6.294, 11.736], [1.34, 7.183, 11.008], [0.606, 8.162, 9.971], [1.202, 10.078, 6.17], [2.55, 5.073, 8.251], [4.798, 6.534, 8.395], [0.574, 5.722, 11.431], [4.531, 5.174, 10.47], [6.364, 1.635, 6.106], [6.784, 4.227, 10.426], [6.475, 1.238, 7.688], [7.872, 3.149, 10.82], [3.366, 1.736, 6.46], [7.773, 1.135, 8.672], [0.888, 9.844, 7.761], [2.051, 9.693, 12.759], [8.456, 7.984, 7.338], [6.737, 3.186, 5.861], [6.156, 6.246, 12.389], [7.461, 0.143, 9.894], [1.851, 8.677, 5.577], [3.872, 2.697, 19.262], [4.034, 1.939, 22.877], [9.722, 7.688, 16.406], [7.745, 2.401, 19.284], [7.278, 5.328, 18.622], [2.282, 0.79, 23.301], [1.6, 8.171, 12.26], [8.753, 6.944, 18.81], [2.28, 9.856, 21.774], [5.786, 9.854, 21.772], [0.548, 1.392, 15.175], [4.033, 3.192, 21.295], [4.429, 9.251, 17.016], [5.785, 8.482, 23.242], [9.283, 8.481, 23.253], [7.544, 8.444, 21.29], [7.755, 3.487, 17.625], [2.281, 6.043, 23.302], [9.667, 8.663, 14.109], [4.033, 0.467, 21.486], [9.281, 4.601, 21.778], [7.533, 5.719, 21.482], [5.784, 0.79, 23.3], [3.738, 7.066, 18.327], [7.568, 8.702, 19.195], [4.033, 7.189, 22.874], [0.423, 3.626, 19.069], [0.525, 8.443, 21.29], [7.535, 3.194, 21.293], [3.828, 1.201, 17.726], [6.28, 7.458, 15.059], [7.7, 0.868, 17.88], [0.532, 0.47, 21.485], [2.28, 4.602, 21.78], [4.032, 5.716, 21.487], [5.689, 0.358, 17.732], [5.984, 4.359, 19.681], [5.784, 3.231, 23.248], [2.337, 10.013, 19.67], [7.535, 0.47, 21.482], [3.227, 2.867, 15.27], [3.47, 5.516, 15.828], [0.532, 3.192, 21.298], [2.279, 8.482, 23.242], [5.783, 6.041, 23.301], [7.535, 1.937, 22.876], [5.783, 4.603, 21.777], [5.482, 7.409, 17.082], [4.034, 8.442, 21.29], [2.287, 4.424, 19.591], [0.73, 8.42, 18.704], [0.498, 0.142, 19.089], [0.593, 5.597, 18.03], [8.347, 0.152, 15.174], [9.066, 4.329, 19.633], [7.534, 7.189, 22.873], [9.223, 9.809, 19.654], [9.279, 3.229, 23.252], [2.67, 5.591, 17.661], [2.216, 1.728, 16.655], [0.53, 7.19, 22.875], [1.918, 7.523, 16.636], [9.28, 6.038, 23.303], [9.283, 9.851, 21.776], [9.283, 0.786, 23.303], [0.53, 5.718, 21.487], [2.701, 8.882, 18.015], [5.944, 9.795, 19.537], [6.134, 5.482, 16.949], [0.788, 7.872, 15.034], [2.283, 3.232, 23.253], [0.532, 1.936, 22.88], [2.685, 4.768, 14.207], [7.868, 1.942, 16.158], [9.807, 1.879, 19.09], [9.828, 5.006, 13.575], [8.313, 6.029, 14.076], [6.565, 5.976, 14.08], [9.883, 0.099, 13.907], [1.689, 9.6, 14.311], [1.804, 2.051, 18.782], [5.725, 1.855, 19.215], [5.816, 4.462, 14.4], [5.941, 1.824, 16.156], [1.401, -0.098, 17.218], [0.881, 6.098, 14.268], [8.079, 8.635, 15.387], [0.822, 3.353, 16.705], [7.016, 8.892, 17.161], [0.916, 3.658, 13.895], [-0.218, 7.165, 18.016], [5.012, 3.697, 16.024], [6.295, 7.117, 18.9]]}, "run_times": ["melt and quench of 2 cells with the learned potential PET-MAD, 64 runs (165 atoms): 1,991 to 5,880 s each on 4 vCPUs (AMD EPYC, Intel Xeon).", "r²SCAN relaxation, 128 runs (165 atoms): 129 to 1,307 s each on 16 vCPUs (AMD EPYC, Intel Xeon).", "HSE06 single point, 4 runs (165 atoms): 437 to 1,139 s each on 16 vCPUs (AMD EPYC, Intel Xeon)."]}